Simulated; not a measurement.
{"formula": "La5Si3O", "space_group": "I4/mcm", "property": "plasma frequency and Fermi velocity", "method": {"name": "r²SCAN", "program": "The DFT code and BoltzTraP2 26.3.1", "known_error": "In our tests on 28 metals, its plasma frequencies missed the measured ones by 13% in the median and were mostly too high, most of all in the magnets Fe and FeSn, at 1.7 and 2.6 times the measured."}, "notes": ["BoltzTraP2 interpolated the bands from 301 irreducible k-points. The sums over the Fermi surface are at 300 K, without spin–orbit coupling. The plasma frequency is Drude's, unscreened. All electrons are taken to have one mean free path λ, which isn't calculated. Correlations that make electrons heavier are left out.", "These are the figures of the magnetic order that is given, and can change much with that order."], "caution": "The crystal's structure or ground state is in some doubt; see the notes after the results.", "structure": {"cell": {"a": 8.116, "c": 14.296}, "sites": [["La", "4c", 0, 0, 0], ["La", "16l", 0.1638, 0.6638, 0.1478], ["Si", "4a", 0, 0, 0.25], ["Si", "8h", 0.3824, 0.8824, 0], ["O", "4b", 0, 0.5, 0.25]], "relaxed_in": "r²SCAN", "starting_structure": "a calculated one from the Alexandria database"}, "values": {"plasma_frequency_eV": 1.72, "rms_fermi_velocity_1e5_m_per_s": 2.08, "resistivity_times_mean_free_path_1e-16_ohm_m2": 39.5, "lowest_plasma_frequency_eV": 1.18, "highest_plasma_frequency_eV": 1.93, "resistivity_times_mean_free_path_along_best_axis_1e-16_ohm_m2": 32.4, "resistivity_times_mean_free_path_along_worst_axis_1e-16_ohm_m2": 70.7, "spin_polarisation_of_current_percent": 17}, "ground_state": {"method": "r²SCAN", "program": "dft", "energy_above_hull_meV_per_atom": 18, "magnetic_order": "ferromagnetic"}, "notes_on_the_results": {"notes": ["The plasma frequency is 1.93 eV in the ab plane and 1.18 along c, with a root mean square of 1.72.", "The resistivity times λ is 32.4 × 10⁻¹⁶ Ω m² in the ab plane and 70.7 along c, with a harmonic mean of 39.5.", "The mean plasma frequency is 1.32 eV for the majority spin and 1.11 eV for the minority spin, which add in squares. In these sums the two spins have 0.52 and 0.16 states per eV and atom, with root-mean-square velocities of 1.82 and 2.78 × 10⁵ m/s. With one relaxation time, the current's spin polarisation is 17%, in favour of the majority spin.", "The remaining notes are on the crystal's structure and ground state.", "DFT often gives a metal weak moments that the real one lacks, so this one's may not be real."]}, "run_times": {"this_property": ["r²SCAN single point with band energies, 7 runs (18 atoms, 6×6×6 k-mesh, spin-polarised): from 36 s (bands at 27 k-points) to 2.1 min (bands at 320 k-points) on 16 vCPUs (AMD EPYC), summing to 9.9 min.", "BoltzTraP2, band interpolation and Boltzmann transport, 4 runs (18 atoms): from 3 s (18 bands, 27 irreducible k-points) to 6 s (19 bands, 301 irreducible k-points) on 4 vCPUs (AMD EPYC), summing to 16 s.", "Together these used 2.6 vCPU-hours."]}}